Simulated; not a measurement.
{"formula": "KIO2Cl2", "space_group": "Cmcm", "property": "orbital make-up of the electronic states", "method": {"name": "r²SCAN+rVV10, with Löwdin's projections of the states", "program": "our DFT code", "known_error": "In our tests on 61 crystals, our DFT code and VASP agreed within 0.05 eV on a centre and 1 point on a share nine times in ten, but another choice of orbitals often changes a share by 10 to 60% of itself, and typically moves a centre by 0.1 eV, or by 0.3 for an early metal's d and 0.7 for a metal's p."}, "notes": ["Our DFT code projects the states on free atoms' orbitals, made orthogonal by Löwdin's method, and our own script averages over energy, so counts and shares are approximate.", "A shell's centre is the mean energy of the middle 80% of its filled states, over all its element's atoms, and its marks are the means around their 10% and 90% points. Its count includes its share of the bonds, so a formally empty shell has one too.", "What a shell has below the lowest energy that is counted, as in the 2s bands of N, O and F, is left out, so its count can be short.", "Energies are from the valence-band top, and states are counted down to −12 eV, or −17 for K 3p. A shell may have gaps between its marks, so its centre is a mean and needn't be a level. Weight in a distant band can pull a mark far out, and the centre too.", "The shares of the highest filled and the lowest empty state are means over any states that are degenerate with them. Those within 0.3 eV can differ, since a flatter band nearby can outweigh that state.", "The rest of the states lies in shells that aren't named, such as most elements' outer s, or in no orbital, as between the atoms. Most metals' empty p shells aren't projected on, so their neighbours' counts and shares take in part of that weight.", "These states are calculated without spin–orbit coupling, which would split I 5p.", "The remaining notes are on the crystal's structure and ground state.", "The gap of a halide in r²SCAN+rVV10 is typically 25 to 35% too narrow, by our tests."], "values": {"filled_shells": {"K 3p": {"electrons_per_atom": 6.0, "centre_eV": -10.93, "lower_mark_eV": -11.2, "upper_mark_eV": -10.6}, "I 5p": {"electrons_per_atom": 2.4, "centre_eV": -4.59, "lower_mark_eV": -5.9, "upper_mark_eV": -2.5}, "Cl 3p": {"electrons_per_atom": 5.5, "centre_eV": -0.8, "lower_mark_eV": -2.9, "upper_mark_eV": -0.1}, "O 2p": {"electrons_per_atom": 4.9, "centre_eV": -1.73, "lower_mark_eV": -4.7, "upper_mark_eV": -0.3}}, "shares_within_0.3_eV_of_the_valence_band_top_percent": {"Cl 3p": 70, "O 2p": 26, "I 5p": 1, "the rest": 3}, "shares_within_0.3_eV_of_the_conduction_band_bottom_percent": {"I 5p": 42, "Cl 3p": 30, "O 2p": 16, "the rest": 12}, "shares_of_the_highest_filled_state_percent": {"Cl 3p": 81, "O 2p": 14, "I 5p": 1, "the rest": 4}, "shares_of_the_lowest_empty_state_percent": {"I 5p": 37, "Cl 3p": 22, "O 2p": 19, "the rest": 22}}, "structure": {"cell": {"a": 9.764, "b": 7.912, "c": 7.811}, "sites": [["K", "4a", 0, 0, 0], ["I", "4c", 0, 0.4658, 0.25], ["Cl", "8g", 0.2403, 0.9947, 0.25], ["O", "8f", 0, 0.3252, 0.0714]], "relaxed_in": "r²SCAN+rVV10", "starting_structure": "a calculated one from the Open Quantum Materials Database"}, "ground_state": {"method": "r²SCAN+rVV10", "program": "our DFT code", "energy_above_hull_meV_per_atom": 56, "magnetic_order": "none"}, "notes_on_the_results": {"notes": ["The highest energy at which K 3p holds most of the states is −10.77 eV, with no empty range between that and the next filled states."]}, "run_times": {"this_property": ["Our DFT code, r²SCAN+rVV10 single point with density of states (12 atoms, 4×4×4 k-mesh, 567-point k-mesh for the density of states): 29 s on 16 vCPUs (Intel Xeon)."]}}